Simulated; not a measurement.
{"step": "Ru(cod)(CO)3* → Ru(cod)(CO)2* + CO*", "covered_by": "cod*, 2 in the cell, or 1.3 a nm²", "abbreviations": {"cod": "1,5-cyclooctadiene, C8H12"}, "face": "Ru(0001)", "about": "Part of a network of reactions for the thermal atomic layer deposition of Ru on itself. The slab was cut from the crystal at rev-vdW-DF2's lattice (a = 2.711, c = 4.276 Å), and is 6.4 Å thick, with its lowest 50% of atoms held. In rev-vdW-DF2's tests of this slab with Cl, CO and an adatom, a finer k-mesh than the energies' moved an energy of adsorption by up to 0.01 eV (0.5%), a wider cell (where the site was the same) by 0.01 eV (0.6%), and more held layers by 0.07 eV (3.3%), where the percentages are of those energies' mean size.", "method": "Plane-wave PAW DFT in our DFT code. rev-vdW-DF2 made the structures and vibrations, from starts that learned potentials proposed, and r²SCAN+rVV10, optB88-vdW and RPBE are single points on those structures. optB88-vdW is close kin to rev-vdW-DF2, so their agreement shows little. RPBE has no dispersion, so it binds large fragments too weakly, to the slab and to each other. A star marks what is adsorbed. Energies are electronic, with no zero-point energy unless they say so. PET-MAD ran with D3 dispersion. The slab is Ru100, with its lowest 50 atoms held, in a cell of 1.59 nm² by 25 Å, with a dipole correction. Its k-mesh is 2×2 shifted for structures and 3×3 shifted for energies, which are extrapolated from a Gaussian smearing of 0.2 eV. Each energy had a search for lower electronic states. rev-vdW-DF2's also tested for a magnet, and the other methods have spin only where it found one. In a bond or a structure the slab's atoms are marked (s) and the layer's (l), and z is from the slab's highest atom under the layer alone. Atoms count as bonded within 1.22 times the sum of their covalent radii plus 0.1 Å, and hollows of different stacking aren't told apart. Wavenumbers are with the slab held still, so by the reduced mass the stretch of a bond to one of its atoms is too low, by up to about half where that atom is much the lighter. The layer is held still too, so the stretch of a heavy atom's bond to one of its light atoms can be several times too low. The layer's copies are spectators, and whatever the equation names is added to them. Every structure has that same count, which stay whole on the slab but are arranged anew, and its energy is taken against the layer alone, as its own search arranged it, which needn't be the lowest way. What is added can squeeze the spectators into the rest of a small cell, which can cost more than on a wide face at this coverage. Only a metal atom that is added, bare or in a complex, may bond to spectators, and not if one of its ligands is their like. Any other bond to one counts as another species, and so as another step. Whether such a layer would form, or last at a process's temperature, isn't tested here. Each reactant and product is at its lowest found, in a cell of its own with the whole layer. But Ru(cod)(CO)3* was sought by landing the free molecule, so a lower form may lie behind a barrier. A path may pass through such a form, and the values still count from the given one.", "the_layer_alone_in_rev-vdW-DF2": {"copies_by_their_bonds": {"C to 2 Ru (×4); H to 1 Ru (×4)": 1, "C to 1 Ru (×4); H to 1 Ru (×2)": 1}}, "search": "The learned potential PET-MAD began 18 scans and 40 guesses with the bonds half made, tried tops in 96 further arrangements of the spectators, and refined the lowest. DFT tried 3 of its lowest paths, and a lower one may exist. Moves between sites, of the spectators too, are taken to be faster than the step.", "known_errors": ["Against 15 barriers of small molecules on Ru, Rh, Ir and NiAl, derived from measurements (three are those of functionals that match molecular beams, one of them RPBE), the mean absolute error was 0.41 eV (46% of the mean size) in rev-vdW-DF2, 0.50 (55%) in r²SCAN+rVV10, 0.35 (39%) in optB88-vdW and 0.16 (18%) in RPBE. On average rev-vdW-DF2 put the 7 from the gas 0.56 eV (77%) too low, the 5 splittings on the surface 0.29 eV (31%) too low and the 3 recombinations 0.28 eV (22%) too high. In rev-vdW-DF2, 29 differences between them of over 0.2 eV (0.87 on average) were 58% off, and 86% had the right sign. So rev-vdW-DF2 missed our pass mark (0.2 eV and 25%, with differences under 50% off and 85% right in sign). RPBE met it. Trends between faces are barely tested. No measured case had a halogen, a precursor or a large ligand, or was on Mo or a silicide.", "In all 26 whole reactions that were checked against tabulated enthalpies (of metal halides, carbonyls and RuO₄), all four methods put the way from the gaseous precursor to the film too far uphill, by a mean 1.6 to 1.9 eV a molecule (47% to 57% of the mean size). Their spread doesn't show this error, and how it's shared among the steps is unknown.", "That check is of clean faces. Among spectators only two values were checked, water's binding among O on Ru and CO's barrier to burning among O on Rh (with 0.44 of a layer, against the measured 0.5), and the mean absolute error was 0.18 eV (20% of the mean size) in rev-vdW-DF2, 0.33 (37%) in r²SCAN+rVV10, 0.18 (21%) in optB88-vdW and 0.27 (30%) in RPBE. These are too few for a pass.", "A lower arrangement may exist. A fragment that is no step's reactant has seldom had such a start.", "Of 161 random states and tops on covered faces, a search twice as long from another seed found one lower by over 0.1 eV for 29 (18%), by 1.12 eV at most, and only a higher one for 25. It found one for 1 of the 2 that had none.", "In 14 random cases with no spin in the narrower cells, VASP's r²SCAN+rVV10 gave the saddles' heights over their two ends within 0.008 eV of this program's on average (1.0% of their mean size), and 0.04 eV at worst."], "outcome": "On the lowest proposed path DFT found no saddle, and its start relaxed straight to the products. The top is no stationary point: DFT relaxed it with its reacting coordinates held where PET-MAD's path was highest, and with springs on any other bond within the adsorbate that was about to part.", "top_above_the_reactants_eV": {"covered": {"r²SCAN+rVV10": 0.01, "RPBE": -0.14}, "clean": {"rev-vdW-DF2": 0.06, "r²SCAN+rVV10": 0.07, "optB88-vdW": -0.02, "RPBE": -0.11}}, "top_above_the_free_molecule_eV": {"covered": {"rev-vdW-DF2": -4.2, "r²SCAN+rVV10": -4.75, "optB88-vdW": -4.07, "RPBE": -1.15, "range": "3.60 eV, 102% of their mean size (0.68 eV without RPBE)", "signs": "agree"}, "clean": {"rev-vdW-DF2": -4.05, "r²SCAN+rVV10": -4.71, "optB88-vdW": -3.96, "RPBE": -1.45}}, "entrance": "PET-MAD pressed the molecule through the layer onto the slab and lifted it off in several ways, and DFT relaxed only the highest point of the lowest one or two, with the height of its centre held and springs that keep its bonds from stretching far, which can raise it. A point whose layer then moved by over 0.8 Å is passed over, so the easiest way in may be lower. It lay 4.8 Å from the slab, and at -0.32 eV against the free molecule in rev-vdW-DF2. So no clear barrier over the gas was seen, but the potential may hide one further in.", "rates": {"about": "By transition-state theory, at kT/h over the highest in free energy of the top and the two sides, with no tunnelling, diffusion or count of equivalent paths. Where two fragments meet, a constant is per site, and is to be multiplied by both coverages. The adsorbate's atoms vibrate harmonically on a rigid slab, with imaginary modes and those under 50 cm⁻¹ raised to that, which understates the entropy of what is loosely bound. They leave out the layer's own vibrations and the entropy of its arrangements. The products apart have no energy here, so no rise to them is counted.", "°C": [200, 300, 400], "forward": {"rev-vdW-DF2_zero_point_change_to_the_top_eV": -0.01, "rev-vdW-DF2_prefactor_over_the_top_at_300_°C_per_s": "6.1e+12", "log10_rate_constant_per_s": {"rev-vdW-DF2": [13.0, 13.1, 13.1], "r²SCAN+rVV10": [12.7, 12.7, 12.8], "optB88-vdW": [13.0, 13.1, 13.1], "RPBE": [13.0, 13.1, 13.1], "range": [0.3, 0.4, 0.3], "range_without_RPBE": [0.3, 0.4, 0.3]}}, "from_the_gas": {"about": "Of an ideal gas that is trapped at every collision, and then either leaves or takes this step, on 15 sites a nm². It assumes a free way to where the path begins, which may be a ready hole in the layer, so the real chance may be orders of magnitude lower.", "collisions_per_site_and_s_at_10_Pa": [4700.0, 4300.0, 4000.0], "log10_chance_per_collision_if_the_way_in_is_free": {"rev-vdW-DF2": [0.0, 0.0, 0.0], "r²SCAN+rVV10": [0.0, 0.0, 0.0], "optB88-vdW": [0.0, 0.0, 0.0], "RPBE": [0.0, 0.0, -0.2], "range": [0.0, 0.0, 0.2], "range_without_RPBE": [0.0, 0.0, 0.0]}}}, "in_rev-vdW-DF2": {"apart": {"Ru(cod)(CO)3*": "Ru to 3 Ru; C to 3 Ru (×3); O to 1 Ru (×3)"}, "along_the_path": {"top": {"eV_against_the_top_on_the_structures_mesh": 0.0, "parting_Ru1–C22_Å": 2.93, "bonded": "Ru to 3 Ru; C to 3 Ru (×2); O to 1 Ru (×2); C to 2 Ru"}, "after": {"eV_against_the_top_on_the_structures_mesh": -0.31, "parting_Ru1–C22_Å": 3.47, "bonded": "Ru to 3 Ru; C to 3 Ru (×3); O to 1 Ru (×2)"}}, "at_the_top": {"bonds_to_the_slab_Å": {"Ru1–Ru(s)": [2.67, 2.81, 2.84], "C22–Ru(s)": [2.09, 2.11, 2.15], "C24–Ru(s)": [2.08, 2.25, 2.25], "O25–Ru(s)": [2.18], "C26–Ru(s)": [2.12, 2.21], "O27–Ru(s)": [2.2]}, "own_bonds_Å": {"Ru1–C2": 2.22, "Ru1–C4": 2.24, "C2–C4": 1.41, "C4–C6": 1.52, "C6–C9": 1.54, "Ru1–C12": 2.28, "C9–C12": 1.51, "Ru1–C14": 2.26, "C12–C14": 1.4, "C14–C16": 1.52, "C2–C19": 1.51, "C16–C19": 1.54, "C22–O23": 1.21, "Ru1–C24": 2.06, "C24–O25": 1.27, "Ru1–C26": 1.94, "C26–O27": 1.25}, "bader_charge_e": -1.53, "bader_charges_e": {"Ru1": 0.61, "C2": -0.09, "C4": -0.11, "C6": 0.06, "C9": 0.05, "C12": -0.12, "C14": -0.1, "C16": 0.05, "C19": 0.06, "C22": 0.53, "O23": -1.1, "C24": 0.33, "O25": -1.08, "C26": 0.44, "O27": -1.1}, "work_function_eV": {"the_layer_alone": 3.68, "with_it": 3.71}, "wavenumbers_cm-1": "51 64 69 80 99 115 125 143 156 167 185 197 225 250 261 276 283 296 310 312 342 358 368 378 394 405 435 461 489 494 545 577 669 680 764 773 808 823 837 853 869 953 958 970 981 1003 1055 1083 1148 1163 1172 1199 1216 1226 1280 1284 1314 1319 1338 1349 1355 1403 1415 1423 1435 1457 1464 1477 1602 2872 2884 2935 2941 2960 2967 2974 2980 3004 3026 3046 3059", "to_the_nearest_spectators_Å": ["H3–H(l) 2.18", "O27–H(l) 2.52"], "structure_Å": "Ru1 0.00 0.00 1.89; C2 -0.35 -1.17 3.75; H3 -0.94 -2.05 3.46; C4 -1.05 0.05 3.87; H5 -2.10 0.04 3.60; C6 -0.63 1.17 4.81; H7 -1.54 1.67 5.18; H8 -0.14 0.74 5.69; C9 0.28 2.22 4.14; H10 -0.34 3.04 3.76; H11 0.96 2.67 4.89; C12 1.09 1.67 3.00; H13 1.39 2.39 2.23; C14 1.85 0.49 3.09; H15 2.66 0.38 2.37; C16 1.98 -0.34 4.36; H17 1.90 0.33 5.24; H18 2.99 -0.77 4.39; C19 0.94 -1.48 4.46; H20 0.74 -1.72 5.52; H21 1.37 -2.39 4.01; C22 -1.71 2.22 1.04; O23 -1.95 2.46 2.20; C24 -1.70 -0.90 1.15; O25 -2.67 -1.53 1.67; C26 1.18 -1.40 1.24; O27 2.17 -2.02 1.69; Ru(s) -1.65 0.59 -0.31; Ru(s) -0.23 -1.82 -0.28; Ru(s) 1.16 0.56 -0.45; Ru(s) -2.97 2.90 -0.49; Ru(s) -0.24 2.85 -0.41; Ru(s) -2.96 -1.82 -0.47; Ru(s) 2.49 -1.84 -0.48; H(l) -0.86 -3.78 2.14; H(l) 4.27 -2.72 2.91"}}, "notes": ["On the clean face, the saddle's mode hardly changes the reacting Ru–O distance, so it's mainly another motion, such as a turn, a slide or an approach to the slab.", "Where a top lies below the reactants or the products, the barrier is only the rise to the higher of those."], "doubts": ["Some of these results are doubtful; see the notes after them."], "notes_on_the_results": {"doubts": ["In rev-vdW-DF2 2 of 4 starts of Ru(cod)(CO)3* didn't stay as they were. The lowest of those became Ru(cod)(CO)2* + CO*, 0.41 eV below the given state, which may be short-lived.", "Ru(cod)(CO)3* on the clean face has a ligand that touches its Ru only by another atom than the usual C, which is 2.65 Å away.", "Ru(cod)(CO)3* on the clean face has a ligand that touches its Ru only by another atom than the usual C, which is 2.76 Å away."]}, "run_times": ["a search for a fragment's layers with the learned potential PET-MAD (260 atoms): 7,534 s on 16 vCPUs (AMD EPYC).", "anneals by molecular dynamics, and relaxations with a learned potential, and not DFT (140 atoms): 61 s on one shared H100.", "relaxations with a learned potential, and not DFT (140 atoms): 1 s on one shared H100.", "rev-vdW-DF2 relaxation of a slab in our DFT code, 5 runs (140 atoms): 198 to 499 s each on 16 vCPUs (AMD EPYC, Intel Xeon).", "rev-vdW-DF2 single point on a slab in our DFT code, with a search for lower electronic states, 3 runs (140 to 167 atoms): 154 to 1,228 s each on 16 vCPUs (AMD EPYC, Intel Xeon).", "a search for a fragment's poses with the learned potential PET-MAD (127 atoms): 1,693 s on 16 vCPUs (Intel Xeon).", "a search for a step's saddles with the learned potential PET-MAD, 2 runs (127 to 167 atoms): 1,681 to 2,129 s each on 16 vCPUs (Intel Xeon).", "a search for a fragment's poses among spectators with the learned potential PET-MAD (167 atoms): 2,748 s on 16 vCPUs (Intel Xeon).", "rev-vdW-DF2 search for a saddle and its ends in our DFT code, with the learned potential PET-MAD choosing the steps (167 atoms): 4,558 s on 16 vCPUs (Intel Xeon).", "r²SCAN+rVV10 single point on a slab in our DFT code, with a search for lower electronic states, 2 runs (140 to 167 atoms): 619 to 720 s each on 16 vCPUs (AMD EPYC, Intel Xeon).", "optB88-vdW single point on a slab in our DFT code, with a search for lower electronic states, 2 runs (140 to 167 atoms): 123 to 165 s each on 16 vCPUs (AMD EPYC).", "RPBE single point on a slab in our DFT code, with a search for lower electronic states, 2 runs (140 to 167 atoms): 106 to 150 s each on 16 vCPUs (AMD EPYC, Intel Xeon).", "rev-vdW-DF2 force constants of an adsorbate by finite differences in our DFT code, 5 runs (167 atoms): 1,217 to 2,827 s each on 16 vCPUs (AMD EPYC, Intel Xeon)."]}